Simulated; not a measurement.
{"formula": "Na2BaCeCl8", "space_group": "P2/m", "property": "refractive index and optical absorption", "method": {"name": "r²SCAN+rVV10 by independent particles, moved to HSE06's gap, without excitons, local fields, phonons or spin–orbit coupling", "program": "dft", "known_error": "In our tests on 54 crystals with direct gaps over 1.2 eV, it missed the refractive index measured below the gap by 3% on average, while Abbe numbers were about a quarter too high, and absorption near the edge was often only half the measured."}, "notes": ["The onsets share the error of HSE06's gap. In our three tests on gaps that end in an empty f level, HSE06 without spin–orbit coupling lay 0 to 1.1 eV above the measured optical gap.", "Coordinates of k are in the reciprocal axes of the conventional cell."], "caution": "Some of these results are doubtful; see the notes after them.", "values": {"refractive_index_at_long_wavelengths": 1.92, "electronic_permittivity": 3.68, "refractive_index_at_589_nm": 2.26, "refractive_index_at_589_nm_by_polarisation": {"perpendicular to the bc plane": 2.16, "along b": 2.28, "along c": 2.34}, "birefringence_at_long_wavelengths": 0.054, "birefringence_at_589_nm": 0.184, "abbe_number": null, "onset_of_direct_absorption_at_1_per_μm_eV": 1.99, "onset_above_band_gap_eV": 0.44, "onset_of_direct_absorption_at_10_per_μm_eV": 2.35, "direct_absorption_at_589_nm_per_μm": 3.0, "efficiency_of_an_ideal_solar_cell_0.5_μm_thick_by_direct_absorption_percent": 18.3}, "structure": {"cell": {"a": 6.915, "b": 9.596, "c": 4.899, "beta": 94.64}, "sites": [["Na", "2i", 0, 0.2369, 0], ["Ba", "1g", 0.5, 0, 0.5], ["Ce", "1h", 0.5, 0.5, 0.5], ["Cl", "2m", 0.2365, 0, 0.9692], ["Cl", "2n", 0.2748, 0.5, 0.9866], ["Cl", "4o", 0.2542, 0.2803, 0.4873]], "relaxed_in": "r²SCAN+rVV10", "starting_structure": "a calculated one from the Alexandria database"}, "ground_state": {"method": "r²SCAN+rVV10", "program": "dft", "energy_above_hull_meV_per_atom": 65, "magnetic_order": "none"}, "notes_on_the_results": {"notes": ["Every transition is moved up by 0.98 eV, which makes the least direct gap 1.65 eV, as in HSE06. The band gap in HSE06 is 1.55 eV, and without phonons nothing is absorbed between the two.", "The transition across r²SCAN+rVV10's least direct gap, at a point near k = (0.03, 0.04, 0.24), is forbidden or nearly so: its Kane energy 2|p|²/m is under 0.01 eV. No transition at that point up to 3.0 eV higher has a mean Kane energy of 1 eV.", "Direct absorption that is under 1 per μm, but can still matter in a thick piece, begins at the least direct gap of 1.65 eV.", "Some polarisation reaches 1 per μm at 1.96 eV, and at 2.07 eV all of them do, a spread of 0.11 eV. The first polarisation lies along b and the last at 8° from a, 90° apart.", "Up to 9 eV, the mean ε₂, smoothed by 0.1 eV, has peaks of 2.7 at 2.6 eV, 1.7 at 5.1 eV and 0.74 at 6.6 eV.", "Light of 589 nm lies above the direct gap, so the index there is the real part of a complex one, which we haven't tested and which can change fast with the wavelength. The mean index rises by 0.0498 from 656 to 486 nm, for an Abbe number of 25.4, which doesn't count, since the crystal absorbs at or near those wavelengths.", "Sunlight (AM1.5G) offers 27.2 mA/cm² above the band gap of 1.55 eV, of which a film 500 nm thick on a mirror, with no reflection at its front, absorbs 16.0 by direct transitions. With only the radiative loss of a perfect absorber with that gap, a film's efficiency would be 18.3%. That is as uncertain as the absorption near the edge.", "The shift exceeds the gap that it corrects, so the strength of the absorption near the edge is uncertain. r²SCAN+rVV10 misplaces the f levels of Ce, so the transitions from or to them are unreliable.", "Spin–orbit coupling, which is left out, narrows the band gap by 0.09 eV, and may move the onsets by as much.", "The remaining notes are on the crystal's structure and ground state.", "The crystal's relaxation moved far from the starting structure.", "At its size, the gap in r²SCAN+rVV10 is typically 20 to 40% too narrow, by our tests, and can be under half the real one."]}, "run_times": {"this_property": ["HSE06 single point with band energies (12 atoms, 48 k-points, bands at 5 k-points): 2.2 min on 16 vCPUs (Intel Xeon).", "r²SCAN+rVV10 single point with independent-particle optics (12 atoms, 108 k-points, 124 bands, k·p interpolation between the k-points): 25 s on 16 vCPUs (AMD EPYC).", "r²SCAN+rVV10 single point with independent-particle optics (12 atoms, 108 k-points, 1 k-point for the optics, 36 empty bands): 20 s on 16 vCPUs (Intel Xeon).", "Together these used 48 vCPU-minutes."]}}